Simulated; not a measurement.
{"formula": "TlZr2TaO8", "space_group": "Cmmm", "property": "refractive index and optical absorption", "method": {"name": "r²SCAN by independent particles, moved to HSE06's gap, without excitons, local fields, phonons or spin–orbit coupling", "program": "dft", "known_error": "In our tests on 54 crystals with direct gaps over 1.2 eV, it missed the refractive index measured below the gap by 3% on average, while Abbe numbers were about a quarter too high, and absorption near the edge was often only half the measured."}, "notes": ["If p, d or f levels of Tl form a band edge, spin–orbit coupling mixes them, which can brighten a weak or forbidden transition, though not one that parity forbids, and can shrink the spread between polarisations.", "The onsets share the error of HSE06's gap. In our tests on 25 oxides of early transition metals to which it gave 2 to 4 eV, HSE06 missed the measured gap, mostly an edge of absorption, by 0.4 eV on average, and was usually too wide.", "The remaining notes are on the crystal's structure and ground state.", "The gap in r²SCAN is typically 20 to 30% too narrow, by our tests."], "structure": {"cell": {"a": 6.806, "b": 6.888, "c": 6.612}, "sites": [["Tl", "2a", 0, 0, 0], ["Zr", "4l", 0, 0.5, 0.2528], ["Ta", "2d", 0, 0, 0.5], ["O", "4g", 0.3142, 0, 0], ["O", "4h", 0.2965, 0, 0.5], ["O", "8n", 0, 0.1981, 0.2823]], "relaxed_in": "r²SCAN", "starting_structure": "a calculated one from the Alexandria database"}, "values": {"refractive_index_at_long_wavelengths": 2.16, "electronic_permittivity": 4.65, "refractive_index_at_589_nm": 2.22, "refractive_index_at_589_nm_by_polarisation": {"along a": 2.19, "along b": 2.17, "along c": 2.3}, "birefringence_at_long_wavelengths": 0.116, "birefringence_at_589_nm": 0.128, "abbe_number": 25, "onset_of_direct_absorption_at_1_per_μm_eV": 3.9, "onset_above_band_gap_eV": 0.67, "onset_of_direct_absorption_at_10_per_μm_eV": 4.83, "direct_absorption_at_589_nm_per_μm": 0, "efficiency_of_an_ideal_solar_cell_0.5_μm_thick_by_direct_absorption_percent": 0.3}, "ground_state": {"method": "r²SCAN", "program": "dft", "energy_above_hull_meV_per_atom": 59, "magnetic_order": "none"}, "notes_on_the_results": {"notes": ["Every transition is moved up by 1.04 eV, which makes the least direct gap 3.23 eV, as in HSE06. That is also its band gap.", "The transition across r²SCAN's least direct gap, at Γ, is forbidden or nearly so: its Kane energy 2|p|²/m is under 0.01 eV. The first transition at that point whose mean Kane energy is 1 eV or more lies 0.65 eV higher.", "Direct absorption that is under 1 per μm, but can still matter in a thick piece, begins at the least direct gap of 3.23 eV.", "Some polarisation reaches 1 per μm at 3.87 eV, and at 4.29 eV all of them do, a spread of 0.42 eV. By axis, it is first reached at 3.87 eV along a, 4.29 eV along b and 4.11 eV along c.", "Up to 10 eV, the mean ε₂, smoothed by 0.1 eV, has a peak of 7.3 at 6.2 eV."]}, "run_times": {"this_property": ["HSE06 single point with band energies (12 atoms, 64 k-points, bands at 1 k-point): 12 s on 16 vCPUs (Intel Xeon).", "r²SCAN single point with independent-particle optics (12 atoms, 96 k-points, 48-point k-mesh for the optics, 99 bands, k·p interpolation between the k-points): 58 s on 4 vCPUs (Intel Xeon).", "r²SCAN single point with independent-particle optics (12 atoms, 96 k-points, 1 k-point for the optics, 33 empty bands): 17 s on 4 vCPUs (Intel Xeon).", "Together these used 8.2 vCPU-minutes."]}}